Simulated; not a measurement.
{"formula": "Ti6Pt5Zn", "space_group": "C2/m", "property": "relaxed structure and formation energy", "method": {"name": "r²SCAN", "program": "dft", "known_error": "On alloys and other crystals with few anions or none in our tests, it missed measured formation enthalpies by 0.05 eV per atom and volumes by 1.5% on average. Its competing phases and elements may have used any of our builds. Put on one zero, their energies agreed within 0.13 meV per atom in nine of ten, but about one magnetic run in fifty ended in another state."}, "notes": ["A learned potential took the relaxation's first steps, and DFT finished it. No distortion of lower symmetry was looked for, except any that an order of spins or orbitals brings, so the crystal may be unstable against one.", "The values with spin–orbit coupling rest on a further run, with no atom moved and the spins started along c. All the others leave it out.", "The hull is built from a list of measured and predicted phases of these elements, in the same method. Most of those were relaxed by a learned potential and then loosely by DFT, which in a few left the potential's cell as it was.", "In our tests the cohesive energies of 22 transition metals missed by 0.4 eV per atom on average, and a compound carries its elements' errors in proportion.", "The states at the Fermi level are averaged over about 0.1 eV.", "A label such as Ti1 counts that element's sites, in the structure's order.", "The formation energy is relative to ω-Ti (lower in r²SCAN than its usual form), fcc Pt and hcp Zn.", "Our list of phases has no other structure of this formula, so none was compared.", "r²SCAN can give a metal moments that are too large, or that the real one lacks, and can choose the wrong order."], "structure": {"cell": {"a": 13.692, "b": 5.615, "c": 4.798, "beta": 91.35}, "sites": [["Ti", "4g", 0, 0.2482, 0], ["Ti", "8j", 0.1687, 0.2493, 0.6664], ["Pt", "2c", 0, 0, 0.5], ["Pt", "4i", 0.1648, 0, 0.168], ["Pt", "4i", 0.3364, 0, 0.8371], ["Zn", "2d", 0, 0.5, 0.5]], "relaxed_in": "r²SCAN", "before_relaxation": {"source": "a calculated one from the Alexandria database", "space_group": "C2/m", "cell": {"a": 13.746, "b": 5.614, "c": 4.823, "beta": 91.01}, "sites": [["Ti", "4g", 0, 0.2481, 0], ["Ti", "8j", 0.168, 0.249, 0.6688], ["Pt", "2c", 0, 0, 0.5], ["Pt", "4i", 0.1655, 0, 0.1705], ["Pt", "4i", 0.3363, 0, 0.8339], ["Zn", "2d", 0, 0.5, 0.5]]}}, "values": {"formation_energy_eV_per_atom": -0.868, "energy_above_hull_meV_per_atom": 36, "cohesive_energy_eV_per_atom": 5.7, "band_gap_eV": 0.0, "states_at_fermi_level_per_eV_per_atom": 0.65, "unenhanced_sommerfeld_coefficient_mJ_per_K2_per_mol_of_atoms": 1.53, "density_g_per_cm3": 11.96, "volume_Å3_per_atom": 15.37, "magnetic_order": "antiferromagnetic", "kind_of_order_is_decided_in_this_method": true, "net_moment_μB_per_formula_unit": 0.0, "formation_energy_with_spin_orbit_eV_per_atom": -0.862, "band_gap_with_spin_orbit_eV": 0.0, "states_at_fermi_level_with_spin_orbit_per_eV_per_atom": 0.65, "dimensions_of_bonding": 3, "is_polar": false, "nearest_neighbours_Å": {"Ti–Pt": 2.75, "Ti–Ti": 2.77, "Ti–Zn": 2.78}, "neighbours": {"Ti1": "6 Pt (2 at 2.75, 2 at 2.76 and 2 at 2.77 Å), 2 Zn at 2.78 Å and 4 Ti (1 at 2.79, 1 at 2.83 and 2 at 2.84 Å) [cuboctahedron]", "Ti2": "4 Ti at 2.77 to 2.84 Å, 7 Pt at 2.77 to 2.80 Å and 1 Zn at 2.81 Å [cuboctahedron]", "Pt1": "8 Ti (4 at 2.77 and 4 at 2.80 Å), 2 Pt at 2.79 Å and 2 Zn at 2.81 Å [cuboctahedron]", "Pt2": "8 Ti at 2.76 to 2.79 Å and 4 Pt (1 at 2.79, 2 at 2.81 and 1 at 2.87 Å) [cuboctahedron]", "Pt3": "8 Ti (2 at 2.75, 2 at 2.77 and 4 at 2.80 Å), 1 Zn at 2.79 Å and 3 Pt (2 at 2.81 and 1 at 2.87 Å) [cuboctahedron]", "Zn": "8 Ti (4 at 2.78 and 4 at 2.81 Å) and 4 Pt (2 at 2.79 and 2 at 2.81 Å) [cuboctahedron]"}, "lowest_mixture_of_other_formulas": [{"formula": "TiPt", "space_group": "P2_1/m", "share_of_atoms": 0.417, "formation_energy_eV_per_atom": -1.005, "structure_is_by_analogy": true}, {"formula": "Ti5Pt3", "space_group": "P-4m2", "share_of_atoms": 0.333, "formation_energy_eV_per_atom": -0.866, "structure_is_by_analogy": true}, {"formula": "TiPtZn", "space_group": "Cmcm", "share_of_atoms": 0.25, "formation_energy_eV_per_atom": -0.786, "structure_is_by_analogy": true}], "energy_above_that_mixture_meV_per_atom": 36}, "run_times": {"relaxation_and_ground_state": ["The learned potential PET-MAD, first guess at the structure, which DFT may not use (12 atoms): 24 s on 4 vCPUs (AMD EPYC).", "r²SCAN single point, 2 runs (12 atoms): 16 s (48 k-points, spin-polarised) and 16 s (192 k-points, light settings) on 4 vCPUs (Intel Xeon).", "r²SCAN single point, 21 runs (spin-polarised): from 8 s (12 atoms, 192 k-points, light settings) to 82 s (24 atoms, 100 k-points, light settings) on 16 vCPUs, summing to 8.8 min.", "r²SCAN relaxation, 2 runs (spin-polarised): 23 s (12 atoms, 216 k-points, 6 steps) and 89 s (24 atoms, 288 k-points, 5 steps) on 16 vCPUs (AMD EPYC).", "r²SCAN single point, 3 runs (spin-polarised, light settings): from 39 s (24 atoms, 108 k-points) to 4.8 min (12 atoms, 192 k-points) on 16 vCPUs, summing to 6.4 min.", "r²SCAN single point with band energies (24 atoms, 288 k-points, bands at 164 k-points, spin-polarised): 83 s on 16 vCPUs (AMD EPYC).", "r²SCAN single point with density of states (24 atoms, 45 k-points, 360-point k-mesh for the density of states, spin-polarised): 29 s on 16 vCPUs (AMD EPYC).", "r²SCAN+SOC single point with density of states (24 atoms, 45 k-points, 360-point k-mesh for the density of states): 3.6 min on 16 vCPUs (Intel Xeon).", "Together these used 6.1 vCPU-hours."]}}